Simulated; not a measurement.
{"formula": "WB", "space_group": "I4_1/amd", "property": "relaxed structure and ground state", "method": {"name": "AM05", "program": "VASP 6.6.1", "in_general": "The crystal is relaxed with density functional theory in VASP, a plane-wave PAW code, using AM05, a GGA functional, with spin. DFT starts from a learned potential's guess (PET-MAD or PET-OMat) where that lies near the starting structure, and from the starting structure too where the guess goes far. A few collinear magnetic orders are tried wherever a moment survives, and the relaxation keeps the starting symmetry unless such an order lowers it. All this is at 0 K, for perfectly ordered crystals, without zero-point energy, spin–orbit coupling, a Hubbard U or long-range dispersion forces. VASP gives the energies, forces and stresses, and our own optimiser moves the atoms and the cell, with the stress corrected for the finite cutoff."}, "structure": {"origin_choice": 2, "cell": {"a": 3.115, "c": 16.822}, "sites": [["W", "8e", 0, 0.25, 0.072], ["B", "8e", 0, 0.25, 0.2186]], "relaxed_in": "AM05", "starting_structure": "a measured one from the Crystallography Open Database", "before_relaxation": {"space_group": "I4_1/amd", "origin_choice": 2, "cell": {"a": 3.115, "c": 16.93}, "sites": [["W", "8e", 0, 0.25, 0.072], ["B", "8e", 0, 0.25, 0.227]]}}, "values": {"volume_Å3_per_atom": 10.2, "density_g_per_cm3": 15.84, "formation_energy_eV_per_atom": -0.454, "band_gap_eV": 0.0, "magnetic_order": "none"}, "measured": ["Measured at an unlisted temperature: a = 3.115 Å and c = 16.930 Å (Wyckoff, Crystal Structures, volume 1, 1963; COD 9008954). The relaxed volume is 0.6% smaller. In the measured cell, the relaxed fractional coordinates put every atom within 0.15 Å of its measured place. One B atom's 2 nearest B in the measured crystal lie at a mean of 1.74 Å, and in the relaxed one the same atoms lie at a mean of 1.88 Å. Either the calculation or the measurement may be at fault, since published coordinates are often much less sure than the cell."], "notes_on_the_results": {"notes": ["Relaxed WB: space group I4_1/amd, 8 atoms in the primitive cell, 10.20 Å³ per atom, 15.84 g/cm³", "Neighbours: W has 7 B (4 at 2.31, 2 at 2.33 and 1 at 2.47 Å) and 10 W (4 at 2.83, 2 at 2.88 and 4 at 3.11 Å). B has 2 B at 1.88 Å (112° apart) and 7 W (4 at 2.31, 2 at 2.33 and 1 at 2.47 Å).", "Formation energy: −0.454 eV per atom, from bcc W (space group Im-3m) and α-rhombohedral B (space group R-3m).", "Magnetism: no moments. No lower state came from starting with parallel spins.", "Band gap (AM05): none, so it is a metal. The density of states at the Fermi level, averaged over about 0.1 eV, is 0.30 per eV per atom."]}, "run_times": {"this_calculation": ["VASP, AM05 single point, 4 runs (8 atoms): from 13 s (64 k-points, spin-polarised, light settings) to 29 s (675 k-points) on 16 vCPUs, summing to 88 s.", "The learned potential PET-OMat, finite-difference Hessian to precondition DFT's relaxation, 2 runs (8 atoms): 9 s each on 4 vCPUs.", "VASP, AM05 relaxation, 2 runs (8 atoms): 63 s (256 k-points, 4 steps) and 73 s (675 k-points, 3 steps) on 16 vCPUs.", "VASP, AM05 single point with band energies (8 atoms, 675 k-points, bands at 157 k-points): 40 s on 16 vCPUs (Intel Xeon).", "Together these used 72 vCPU-minutes."]}}